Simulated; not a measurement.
{"series": "Core levels after adsorption of the hydrides of group 16 on bare Si(100), with buckled dimers (p(2×2))", "what_changes": "the element", "about": "These values are gathered from the members' own records, and the series may have further members that aren't given here. A pair of members is compared in the methods that have both. The methods disagree on it if two put it in opposite orders, each by more than any stated margin, and it's otherwise too close to tell if one is within that margin. Signs are counted likewise. A percentage is null where the mean size is within the margin. Agreement between methods doesn't show that they're right.", "quantities": [{"quantity": "shift of the named atom's line from the free molecule's, in eV", "methods_and_checks": ["Plane-wave PAW DFT in VASP 6.6.1, as the difference of total energies with and without a core hole, corrected on a surface for the hole's periodic images. Each functional takes the same structure, which r²SCAN+rVV10 in our DFT code relaxed, mostly from a learned potential's proposal. Each element's binding energies are tied to one measured line, so the functionals' agreement on their size shows little, and it's their changes between members that test them. The runs have a frozen core, and on our test molecules r²SCAN's 2p shifts of Al, Si, P and S were on average 6 to 7% larger than all-electron PySCF's, by up to 0.6 eV, and some metals' were off by as large a share or more. A small shift whose initial- and final-state parts nearly cancel can be off by a larger one. A member with unlike atoms of an element gives the sort that its note names. Unless the quantity names an element, that atom can be of another element from one member to the next, as the one that binds comes first. Outside metals each face has its own zero, its vacuum level, so a change of binding energy between faces includes that of their potentials, and spectra wouldn't show it as it stands. Members can differ in their site and coverage, and their own records have the known errors."], "members": [{"member": "H2O", "note": "1s of O in H2O, bonded to 2 H, and to Si of the surface; counted from free H2O's O bonded to 2 H", "r²SCAN": 0.11, "HSE06": 0.1, "PBEsol": -0.11}, {"member": "H2S", "note": "2p3/2 of S in H2S, bonded to 2 H, and to Si of the surface; counted from free H2S's S bonded to 2 H; its sort is unchecked against measurements", "r²SCAN": -0.65, "HSE06": -0.56, "PBEsol": -0.84}], "agreement": {"margin": 0.1, "all methods": {"on_each_member's_sign": {"agree": 1, "disagree": 1}, "on_each_pair's_order": {"agree": 1, "disagree": 0}}, "HSE06 against r²SCAN": {"on_each_member's_sign": {"agree": 1, "disagree": 0, "too_close_to_tell": 1}, "on_each_pair's_order": {"agree": 1, "disagree": 0}, "mean_difference": 0.04, "mean_absolute_difference_as_percent_of_the_mean_size": 13.2, "mean_absolute_difference_in_changes_between_members_as_percent_of_their_mean_size": 13.2}, "PBEsol against r²SCAN": {"on_each_member's_sign": {"agree": 1, "disagree": 1}, "on_each_pair's_order": {"agree": 1, "disagree": 0}, "mean_difference": -0.205, "mean_absolute_difference_as_percent_of_the_mean_size": 53.9, "mean_absolute_difference_in_changes_between_members_as_percent_of_their_mean_size": 3.9}}}, {"quantity": "shift from the substrate's own line, of a surface atom that the species has changed, in eV", "methods_and_checks": ["Plane-wave PAW DFT in VASP 6.6.1, as the difference of total energies with and without a core hole, corrected on a surface for the hole's periodic images. Each functional takes the same structure, which r²SCAN+rVV10 in our DFT code relaxed, mostly from a learned potential's proposal. Each element's binding energies are tied to one measured line, so the functionals' agreement on their size shows little, and it's their changes between members that test them. The runs have a frozen core, and on our test molecules r²SCAN's 2p shifts of Al, Si, P and S were on average 6 to 7% larger than all-electron PySCF's, by up to 0.6 eV, and some metals' were off by as large a share or more. A small shift whose initial- and final-state parts nearly cancel can be off by a larger one. A member with unlike atoms of an element gives the sort that its note names. Unless the quantity names an element, that atom can be of another element from one member to the next, as the one that binds comes first. Outside metals each face has its own zero, its vacuum level, so a change of binding energy between faces includes that of their potentials, and spectra wouldn't show it as it stands. Members can differ in their site and coverage, and their own records have the known errors."], "members": [{"member": "H2O", "note": "2p3/2 of surface Si bonded to 3 Si, and to O of the species", "r²SCAN": 0.98, "HSE06": 1.02, "PBEsol": 0.9}, {"member": "H2S", "note": "2p3/2 of surface Si bonded to 3 Si, and to S of the species; its sort is unchecked against measurements", "r²SCAN": 0.69, "HSE06": 0.74, "PBEsol": 0.65}], "agreement": {"margin": 0.1, "all methods": {"on_each_member's_sign": {"agree": 2, "disagree": 0}, "on_each_pair's_order": {"agree": 1, "disagree": 0}}, "HSE06 against r²SCAN": {"on_each_member's_sign": {"agree": 2, "disagree": 0}, "on_each_pair's_order": {"agree": 1, "disagree": 0}, "mean_difference": 0.045, "mean_absolute_difference_as_percent_of_the_mean_size": 5.4, "mean_absolute_difference_in_changes_between_members_as_percent_of_their_mean_size": 3.4}, "PBEsol against r²SCAN": {"on_each_member's_sign": {"agree": 2, "disagree": 0}, "on_each_pair's_order": {"agree": 1, "disagree": 0}, "mean_difference": -0.06, "mean_absolute_difference_as_percent_of_the_mean_size": 7.2, "mean_absolute_difference_in_changes_between_members_as_percent_of_their_mean_size": 13.8}}}]}